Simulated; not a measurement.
{"material": "amorphous Zn₆₅In₂₅Sn₁₀ oxide", "family": "amorphous oxide semiconductors", "design": {"base": "Zn", "second": "In", "second_percent": 25, "third": "Sn", "third_percent": 10, "fourth": null, "fourth_percent": 0}, "nominal_atomic_percent": {"In": 11.24, "O": 55.06, "Sn": 4.49, "Zn": 29.21}, "method": "One cell of this glass, which learned potentials quenched from the melt and DFT then relaxed. One cell's values scatter about the glass's. Springs kept the hot anions from pairing. So fast a quench leaves more disorder than a real glass has, and the composition may really crystallise or unmix. VASP then calculated the cells in r²SCAN+rVV10 at one k-point, without spin. A cell counts as relaxed if no force is over 0.15 eV/Å. A learned potential proposes how the ions follow a strain or a field, and directions in which it slides are pinned. That can leave one cell's modulus a fifth too high. The moduli are Voigt's averages, an upper bound. Neighbours are counted within 1.32 times the cation's usual distance to its three nearest anions, and their means are over the cations. The mean bond length averages each kind of bond's median. The formation energy is from the elements' crystals and molecules, whose runs had their own cutoff and k-meshes, with no correction. The electrons' responses are plain r²SCAN's. ε∞ is from our DFT code, by perturbation theory on a 3×3×3 mesh, with the cells as VASP had relaxed them. The ions' part of κ is VASP's, with Born charges from a finite field at one k-point. The spectrum is VASP's, of independent electrons on a 3×3×3 mesh, with the empty bands raised by HSE06's shift. Tauc's line is fitted where α is 30,000 to 200,000 per cm, and no gap is given where it ends well below the cells' lowest transitions. The index is at 633 nm, from our DFT code's ε∞, with that spectrum's dispersion.", "check_against_measurements": {"summary": "Against measurements on dense films and bulk glasses of oxides and oxynitrides, this method's mean error, and its root-mean-square error in a change, were: density 1% low and 5% (45 cases); Young's modulus 18% low and 21% (29 cases); index 1% high and 3% (34 cases); dielectric constant κ 3% low and 37% (76 cases); Tauc gap 13% low and 23% (31 cases, and 1 with no value). Over amorphous materials of all sorts, they were 1% high and 2% for 50 bond lengths, and 1% high and 13% for 53 coordination numbers. No formation energy or thermal conductivity was compared. Those cases had ε∞ from VASP's finite field at one k-point, so the index and κ with our DFT code's ε∞ haven't been compared with measurements.", "properties": {"density": {"bar": "met", "least_change_taken_as_resolved": "12%"}, "Young's modulus": {"bar": "missed, with an error in a change of 21% (23% among films), against a bar of 11% and 64% for predicting no change", "least_change_taken_as_resolved": "26%"}, "refractive index": {"bar": "missed, with an error in a change of 4.1% among films, against a bar of 3.5% and 19% for predicting no change", "least_change_taken_as_resolved": "7%"}, "dielectric constant κ": {"bar": "missed, with an error in a change of 37% (45% among films), against a bar of 15% and 90% for predicting no change", "least_change_taken_as_resolved": "57%"}, "mean bond length": {"bar": "missed, with an error in a change of 2.7% among films, against a bar of 2% and 22% for predicting no change", "least_change_taken_as_resolved": "4%"}, "mean coordination number": {"bar": "missed, with an error in a change of 13% (15% among films), against a bar of 10% and 69% for predicting no change", "least_change_taken_as_resolved": "17%"}}}, "atoms_in_the_cell": {"In": 10, "O": 54, "Sn": 5, "Zn": 29}, "density_g_per_cm3": 6.089, "youngs_modulus_gpa": 95.162, "mean_coordination": 4.705, "mean_bond_length_angstrom": 2.041, "formation_energy_ev_per_atom": -1.611, "static_dielectric_constant": 16.714, "refractive_index": 2.188, "bulk_modulus_gpa": 98.514, "shear_modulus_gpa": 35.534, "electronic_dielectric_constant": 4.492, "hse06_gap_between_levels_at_gamma_ev": 1.847, "failures": [], "structure_from_the_learned_potential": {"cubic_cell_side_angstrom": 10.764, "positions_angstrom": {"In": [[2.286, 9.814, 9.237], [7.947, 8.612, 1.904], [8.668, 3.052, 10.527], [0.472, 9.459, 3.915], [9.606, 4.803, 7.32], [10.182, 2.077, 5.378], [7.468, 10.206, 9.919], [0.637, 3.667, 1.777], [6.566, 2.517, 5.43], [6.288, 6.726, 6.64]], "O": [[5.439, 2.372, 7.393], [2.849, 10.513, 0.372], [0.349, 3.788, 6.354], [0.544, 3.064, 3.858], [5.612, 10.441, 9.064], [8.872, 10.348, 0.915], [9.065, 7.184, 0.682], [3.262, 3.634, 5.91], [8.78, 0.903, 4.272], [9.817, 8.217, 2.986], [8.96, 8.889, 9.107], [7.646, 6.612, 3.043], [3.134, 0.957, 5.151], [4.133, 4.719, 0.024], [5.071, 5.615, 8.162], [6.232, 9.454, 0.746], [4.235, 7.491, 1.497], [2.004, 6.145, 7.694], [4.804, 1.947, 0.251], [4.853, 8.153, 6.997], [10.32, 6.237, 5.574], [3.271, 10.688, 7.647], [5.947, 4.78, 5.44], [2.481, 2.771, 8.469], [3.29, 8.023, 9.639], [7.016, 9.592, 3.45], [7.906, 5.906, 7.771], [5.537, 2.207, 3.701], [6.079, 0.202, 5.702], [0.493, 0.649, 6.503], [1.693, 8.037, 2.726], [9.483, 2.688, 1.568], [4.796, 7.213, 4.338], [2.8, 2.704, 2.342], [9.843, 9.276, 5.548], [0.807, 8.252, 0.119], [4.89, 4.73, 2.656], [1.347, 2.503, 0.16], [10.236, 5.353, 2.525], [0.297, 0.117, 9.249], [1.534, 5.603, 0.872], [8.397, 0.066, 7.201], [0.574, 0.322, 2.667], [7.58, 8.043, 5.701], [2.421, 5.516, 3.638], [7.525, 1.588, 9.618], [1.861, 8.604, 5.315], [7.661, 4.841, 10.749], [6.572, 7.189, 9.955], [10.238, 5.974, 9.068], [4.172, 10.162, 2.695], [0.856, 8.629, 7.949], [9.772, 3.007, 8.751], [8.406, 3.009, 6.272]], "Sn": [[0.214, 7.061, 1.67], [3.407, 5.69, 1.641], [8.483, 6.844, 9.5], [7.858, 10.029, 5.248], [10.181, 9.957, 7.521]], "Zn": [[5.556, 1.633, 9.212], [5.291, 8.672, 3.252], [0.717, 2.064, 9.08], [3.704, 7.048, 8.015], [2.854, 8.956, 1.514], [4.807, 4.161, 7.08], [2.321, 2.319, 4.172], [5.149, 9.998, 7.247], [8.35, 1.881, 7.863], [0.903, 7.307, 6.493], [9.435, 0.901, 2.372], [5.034, 8.221, 10.487], [3.468, 1.798, 6.995], [1.971, 4.271, 7.306], [0.558, 4.952, 4.494], [2.174, 10.332, 6.099], [4.773, 0.475, 4.169], [1.928, 1.077, 1.467], [8.386, 5.473, 1.696], [10.315, 9.663, 10.637], [1.155, 6.949, 9.372], [8.948, 7.213, 4.577], [6.084, 5.882, 3.744], [3.17, 3.093, 10.309], [3.987, 4.49, 4.397], [4.824, 0.099, 0.933], [4.796, 2.842, 2.014], [5.785, 5.383, 9.989], [2.911, 7.377, 4.25]]}}, "structure_relaxed_by_dft": {"cubic_cell_side_angstrom": 10.707, "positions_angstrom": {"In": [[2.265, 9.761, 9.186], [7.895, 8.576, 1.893], [8.607, 3.017, 10.457], [0.443, 9.471, 3.901], [9.56, 4.763, 7.275], [10.141, 2.048, 5.322], [7.427, 10.135, 9.852], [0.634, 3.655, 1.772], [6.512, 2.498, 5.364], [6.246, 6.677, 6.63]], "O": [[5.43, 2.341, 7.356], [2.849, 10.491, 0.345], [0.361, 3.738, 6.325], [0.556, 3.036, 3.828], [5.553, 10.326, 9.037], [8.796, 10.321, 0.9], [9.032, 7.146, 0.678], [3.257, 3.662, 5.822], [8.765, 0.825, 4.234], [9.748, 8.211, 2.978], [8.925, 8.839, 9.05], [7.639, 6.577, 3.006], [3.15, 0.984, 5.11], [4.105, 4.704, 0.011], [5.04, 5.592, 8.131], [6.199, 9.411, 0.768], [4.235, 7.446, 1.523], [1.997, 6.105, 7.654], [4.775, 1.934, 0.269], [4.799, 8.113, 6.915], [10.252, 6.189, 5.573], [3.258, 10.635, 7.617], [5.961, 4.715, 5.425], [2.501, 2.749, 8.419], [3.256, 7.959, 9.625], [6.898, 9.459, 3.462], [7.862, 5.841, 7.741], [5.668, 2.061, 3.568], [6.041, 0.207, 5.682], [0.491, 0.626, 6.453], [1.665, 8.04, 2.721], [9.373, 2.75, 1.59], [4.718, 6.995, 4.363], [2.789, 2.739, 2.309], [9.78, 9.19, 5.536], [0.827, 8.262, 0.144], [4.865, 4.701, 2.672], [1.303, 2.517, 0.148], [10.209, 5.339, 2.534], [0.28, 0.148, 9.196], [1.521, 5.628, 0.807], [8.33, 0.051, 7.165], [0.543, 0.322, 2.582], [7.53, 7.973, 5.698], [2.341, 5.514, 3.58], [7.464, 1.561, 9.557], [1.817, 8.581, 5.299], [7.624, 4.825, 10.671], [6.551, 7.194, 9.862], [10.216, 5.931, 9.016], [4.095, 10.023, 2.708], [0.864, 8.588, 7.936], [9.693, 2.995, 8.684], [8.365, 2.989, 6.182]], "Sn": [[0.21, 7.054, 1.674], [3.386, 5.64, 1.637], [8.463, 6.804, 9.443], [7.794, 9.95, 5.224], [10.121, 9.899, 7.494]], "Zn": [[5.491, 1.589, 9.175], [5.213, 8.471, 3.176], [0.708, 2.079, 9.008], [3.673, 7.025, 7.975], [2.801, 8.897, 1.439], [4.783, 4.115, 7.082], [2.416, 2.469, 4.197], [5.121, 9.947, 7.195], [8.258, 1.879, 7.787], [0.879, 7.272, 6.492], [9.35, 0.93, 2.332], [5.015, 8.222, 10.406], [3.462, 1.781, 6.95], [1.969, 4.243, 7.266], [0.542, 4.922, 4.473], [2.186, 10.297, 6.049], [4.768, 0.41, 4.124], [1.94, 1.093, 1.467], [8.378, 5.4, 1.681], [10.285, 9.675, 10.621], [1.206, 6.851, 9.408], [8.919, 7.185, 4.568], [6.156, 5.761, 3.711], [3.156, 3.056, 10.274], [3.979, 4.83, 4.498], [4.798, 0.1, 0.992], [4.807, 2.842, 2.035], [5.771, 5.364, 9.956], [2.855, 7.403, 4.214]]}}, "run_times": ["r²SCAN response to a field in our DFT code, 4 runs (96 to 102 atoms): 27 to 38 s each on one H100."]}